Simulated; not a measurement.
{"fragment": "CH3OH", "formula": "CH4O", "face": "NiSi(111)", "about": "Part of a network of reactions for the thermal atomic layer deposition of NiSi on itself. The slab was cut from the crystal at rev-vdW-DF2's lattice (a = 5.156, b = 3.364, c = 5.600 Å), and is 8.2 Å thick, with its lowest 57% of atoms held and Ni and Si outermost. In rev-vdW-DF2 it had the lowest surface energy, by only 1 to 3%, of 39 endings of 9 low-index faces that aren't polar, each in its smallest cell, at chemical potentials midway between those of the film's equilibria with its two neighbouring solids. In rev-vdW-DF2's tests of this slab with Cl, CO and an adatom, a finer k-mesh than the energies' moved an energy of adsorption by up to 0.01 eV (0.8%), a wider cell (where the site was the same) by 0.009 eV (0.7%), and more held layers by 0.03 eV (2.3%), where the percentages are of those energies' mean size.", "method": "Plane-wave PAW DFT. rev-vdW-DF2 made the structures and vibrations, from starts that learned potentials proposed, and r²SCAN+rVV10, optB88-vdW and RPBE are single points on those structures. optB88-vdW is close kin to rev-vdW-DF2, so their agreement shows little, and RPBE has no dispersion, so it binds large fragments too weakly. A star marks what is adsorbed. Each fragment is alone in its cell on a clean face, where a film that grows is crowded and rough. Energies are electronic, with no zero-point energy unless they say so. The slab is Ni42Si48, with its lowest 51 atoms held, in a cell of 1.16 nm² by 25 Å, with a dipole correction. Its k-mesh is 2×2 shifted for structures and 3×3 shifted for energies, which are extrapolated from a Gaussian smearing of 0.2 eV. Each energy had a search for lower electronic states. rev-vdW-DF2's also tested for a magnet, and the other methods have spin only where it found one. Free molecules and solids were relaxed in rev-vdW-DF2 too, in cells and meshes of their own, and each method has one cutoff for them and the slab. Atoms count as bonded within 1.22 times the sum of their covalent radii plus 0.1 Å, and hollows of different stacking aren't told apart. Wavenumbers are with the slab held still, so by the reduced mass the stretch of a bond to one of its atoms is too low, by up to about half where that atom is much the lighter.", "search": "The learned potential PET-MAD relaxed 40 starts, which were made by docking it at random sites. It then tried 16 changes to the lowest. Another learned potential relaxed 96 more starts. DFT relaxed 4 of the proposed structures.", "known_errors": ["Against 9 binding energies of H, O and small molecules on Ru, Rh and Ir, derived from measurements, the mean absolute error was 0.33 eV (29% of the mean size) in rev-vdW-DF2, 0.49 (43%) in r²SCAN+rVV10, 0.33 (29%) in optB88-vdW and 0.29 (25%) in RPBE. In rev-vdW-DF2, all of them were too strong. RPBE's error is mostly that of NH₃ and two alkanes, which it binds too weakly or not at all. In rev-vdW-DF2, 7 differences between them of over 0.2 eV (0.61 on average) were 25% off, and 100% had the right sign. So rev-vdW-DF2 missed our pass mark (0.2 eV and 25%, with differences under 50% off and 85% right in sign). Trends between faces are barely tested. No measured case had a halogen, a precursor or a large ligand, or was on Mo or a compound.", "A random 75 early fragments were searched again, about three times as hard and from another seed. In rev-vdW-DF2 that found a state over 0.1 eV lower (3% of a mean formation energy) in 6 of them, by at most 0.8 eV. The larger ones among them had had about 50 to 65 starts on PET-MAD, where later ones have 112."], "adsorption_energy_eV": {"reaction": "CH3OH(g) → CH3OH*", "rev-vdW-DF2": -0.84, "r²SCAN+rVV10": -1.04, "optB88-vdW": -0.84, "RPBE": -0.24, "range": "0.80 eV, 108% of their mean size (0.20 eV without RPBE)", "signs": "agree"}, "formation_energy_eV": {"reaction": "CH4(g) + H2O(g) → CH3OH* + H2(g)", "rev-vdW-DF2": 0.33, "r²SCAN+rVV10": 0.24, "optB88-vdW": 0.31, "RPBE": 1.05, "range": "0.81 eV, 168% of their mean size (0.09 eV without RPBE)", "signs": "agree"}, "desorption": {"about": "Whole, by detailed balance with an ideal gas, assuming that every collision sticks with no barrier, on 15 sites a nm². It may react sooner. The adsorbate's atoms vibrate harmonically on a rigid slab, with imaginary modes and those under 50 cm⁻¹ raised to that, which understates the entropy of what is loosely bound.", "°C": [200, 300, 400], "rev-vdW-DF2_zero_point_change_on_adsorbing_eV": 0.05, "free_energy_of_adsorption_at_10_Pa_eV": {"rev-vdW-DF2": [0.38, 0.62, 0.86], "r²SCAN+rVV10": [0.18, 0.42, 0.66], "optB88-vdW": [0.38, 0.62, 0.86]}, "log10_rate_constant_per_s": {"rev-vdW-DF2": [8.2, 9.6, 10.5], "r²SCAN+rVV10": [6.1, 7.8, 9.0], "optB88-vdW": [8.2, 9.6, 10.5], "range": [2.1, 1.8, 1.5]}, "unbound_at_this_structure_or_too_weakly_bound_for_a_rate_in": ["RPBE"]}, "in_rev-vdW-DF2": {"bonded": "O to 1 Si", "bonds_to_the_slab_Å": {"O5–Si(s)": [1.92]}, "own_bonds_Å": {"C1–H2": 1.1, "C1–H3": 1.09, "C1–H4": 1.1, "C1–O5": 1.47, "O5–H6": 0.99}, "bader_charge_e": -0.08, "bader_charges_e": {"C1": 0.39, "H2": 0.05, "H3": 0.06, "H4": 0.06, "O5": -1.21, "H6": 0.57}, "work_function_eV": {"clean": 4.92, "with_it": 4.08}, "largest_move_of_a_slab_atom_Å": 0.11, "wavenumbers_cm-1": "75 93 114 158 198 300 548 890 1059 1127 1279 1405 1429 1437 2956 3052 3072 3304", "poses_and_their_eV_above_it_on_the_structures_mesh": [["O to 1 Si", 0.0], ["O to 1 Si", 0.03]], "structure_Å": "C1 0.00 0.00 2.48; H2 -0.03 -0.29 3.53; H3 0.67 0.86 2.33; H4 -1.00 0.21 2.08; O5 0.61 -1.11 1.73; H6 0.06 -1.94 1.79; Si(s) 1.18 -1.03 -0.11"}, "run_times": ["a search for a fragment's poses with the learned potential PET-MAD (96 atoms): 406 s on 16 vCPUs (AMD EPYC).", "relaxations with a learned potential, and not DFT (96 atoms): 11 s on one shared H100.", "rev-vdW-DF2 relaxation of a slab, 5 runs (90 to 96 atoms): 40 to 249 s each on 16 vCPUs (AMD EPYC).", "rev-vdW-DF2 single point on a slab, with a search for lower electronic states, 3 runs (90 to 96 atoms): 27 to 393 s each on 16 vCPUs (AMD EPYC).", "r²SCAN+rVV10 single point on a slab, with a search for lower electronic states, 2 runs (90 to 96 atoms): 126 to 192 s each on 16 vCPUs (AMD EPYC).", "optB88-vdW single point on a slab, with a search for lower electronic states, 2 runs (90 to 96 atoms): 44 to 78 s each on 16 vCPUs (AMD EPYC).", "RPBE single point on a slab, with a search for lower electronic states, 2 runs (90 to 96 atoms): 29 to 53 s each on 16 vCPUs (AMD EPYC).", "rev-vdW-DF2 force constants of an adsorbate by finite differences in the DFT code (96 atoms): 767 s on 16 vCPUs (AMD EPYC)."]}